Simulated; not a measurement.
{"material": "amorphous Hf₅₀Y₃₃Zr₁₇ oxynitride with 22% N", "nominal_atomic_percent": {"Hf": 18.85, "N": 13.71, "O": 48.6, "Y": 12.44, "Zr": 6.41}, "how_its_cells_were_made": "The learned potential PET-MAD-S 1.6 cooled 6 melts of about 100 atoms (starting temperature 4400 to 4500 K) at 98 to 99 K/ps, with its pressure corrected to DFT's, to 45% of their starting temperature, and then to 300 K in a few ps. VASP, in r²SCAN+rVV10 without spin, then relaxed each glass's atoms and volume at 0 K. Springs kept the hot anions from pairing. So fast a quench leaves more disorder than a real glass has, and the composition may really crystallise or unmix.", "cell": "Number 2 of 6. One cell's values scatter about the glass's.", "atoms_in_the_cell": {"Hf": 18, "N": 13, "O": 48, "Y": 13, "Zr": 6}, "structure": {"method": "A learned potential's quench, last relaxed in r²SCAN+rVV10 by our DFT code.", "cubic_cell_side_angstrom": 10.855, "positions_angstrom": {"Hf": [[4.82, 6.71, 6.39], [2.13, 4.99, 5.83], [4.53, 0.97, 6.12], [4.17, 6.02, 0.5], [4.47, 3.92, 4.04], [6.26, 3.94, 6.57], [9.69, 9.21, 3.75], [9.09, 1.51, 9.66], [8.99, 3.85, 1.1], [5.43, 9.01, 0.45], [1.69, 1.15, 7.85], [8.05, 3.21, 4.06], [0.78, 6.63, 8.0], [10.38, 9.51, 7.74], [5.99, 1.08, 8.84], [0.96, 3.84, 10.13], [3.59, 6.99, 3.37], [0.55, 1.61, 5.06]], "N": [[2.62, 4.86, 3.88], [1.52, 8.66, 7.77], [9.45, 2.25, 5.33], [5.21, 2.51, 7.52], [4.81, 4.78, 2.19], [7.44, 2.67, 2.24], [3.16, 9.02, 3.32], [0.18, 5.79, 6.27], [8.42, 7.59, 3.69], [5.3, 7.51, 1.83], [0.08, 4.44, 1.08], [4.32, 4.64, 5.96], [2.77, 4.62, 10.67]], "O": [[9.56, 1.73, 0.83], [2.91, 7.07, 5.42], [7.23, 7.73, 9.43], [1.63, 10.81, 9.44], [2.52, 6.65, 1.67], [10.8, 7.68, 0.59], [6.18, 0.0, 6.98], [9.02, 4.72, 3.17], [8.14, 4.82, 7.05], [8.38, 9.71, 7.06], [9.77, 7.62, 8.27], [4.02, 1.98, 4.34], [2.01, 0.05, 1.73], [0.35, 10.78, 3.99], [10.78, 5.08, 8.96], [4.67, 1.94, 10.11], [8.5, 3.58, 10.01], [6.73, 2.11, 5.36], [2.36, 0.55, 5.86], [8.23, 5.79, 0.82], [4.12, 7.67, 10.1], [5.73, 5.48, 7.88], [5.37, 7.01, 4.43], [8.03, 10.52, 4.12], [7.98, 1.64, 7.97], [0.53, 8.07, 3.3], [0.83, 2.43, 3.26], [9.83, 10.17, 1.87], [4.96, 10.45, 4.71], [3.76, 1.96, 1.71], [3.56, 9.96, 0.05], [7.19, 1.19, 10.52], [10.75, 2.33, 8.82], [5.5, 10.51, 2.05], [1.28, 2.14, 0.54], [4.57, 8.44, 7.42], [1.33, 3.06, 6.39], [6.57, 4.54, 4.52], [10.8, 0.46, 6.88], [10.33, 8.78, 5.7], [3.7, 0.27, 7.96], [5.71, 9.96, 9.39], [5.6, 4.79, 10.36], [2.6, 5.68, 7.8], [9.56, 10.34, 9.49], [7.39, 9.26, 0.95], [2.41, 2.55, 9.03], [6.81, 7.46, 6.45]], "Y": [[10.39, 6.35, 2.27], [6.27, 8.97, 3.71], [9.01, 8.48, 10.62], [6.88, 6.0, 2.71], [5.6, 3.01, 0.91], [8.94, 6.92, 5.97], [7.79, 0.43, 1.71], [1.72, 8.7, 1.43], [1.74, 9.02, 5.22], [10.06, 3.78, 7.21], [7.44, 5.52, 9.38], [4.0, 4.11, 8.75], [2.16, 3.86, 1.96]], "Zr": [[3.27, 9.24, 8.84], [0.28, 0.96, 1.99], [3.82, 0.21, 3.04], [8.09, 0.71, 6.07], [2.91, 1.11, 10.76], [6.64, 8.9, 7.85]]}}, "density": {"method": "The volume that VASP's r²SCAN+rVV10 gave after the learned potential's quench.", "known_error": "It was 4% from the measured density (root mean square) in 45 oxide glasses and dense films.", "g_per_cm3": 7.62}, "thermal_conductivity": {"method": "Calculated by the harmonic theory of Allen and Feldman, in r²SCAN+rVV10 without spin, by our plane-wave PAW DFT code. That relaxed the cell's atoms again at its volume, to 0.003 eV/Å, and found its force constants by perturbation theory, at 500 eV and Γ. They were interpolated to 4×4×4 wavevectors, with the long-ranged forces of the Born charges. A mode's diffusivity sums its couplings to the others by the heat flux, and we gave that sum's delta function a Gaussian's standard deviation of 1.1 meV, which is four spacings of the lower half of the modes. The modes have Bose–Einstein statistics, and the structure is frozen at every temperature. Anharmonicity, the long free paths of sound waves, any electrons' heat and a film's interfaces are left out.", "known_error": "It usually reads low, and it failed its check on films. For about 55 bulk oxide glasses at room temperature, it gave a median 0.8 of the measured value, and 0.65 to 1.1 for eight in ten. About a quarter of those were measured as diffusivities, which we multiplied by our own heat capacities. For 19 oxide and nitride films the median was 0.8 too, but that range was 0.5 to 1.6, and it predicted the changes between one laboratory's films no better than assuming none. In–Zn and In–Ga–Zn oxides read 0.45 to 0.75, and no oxide of Hf or Zr could be checked. Other temperatures are nearly unchecked, and the cold values can be much lower still, as Si₃N₄'s was at 100 K.", "at_300_k_w_per_m_k": 0.881, "along_x_y_and_z_at_300_k_w_per_m_k": [0.845, 0.895, 0.904], "by_temperature_w_per_m_k": {"100 K": 0.429, "150 K": 0.601, "200 K": 0.728, "250 K": 0.818, "300 K": 0.881, "400 K": 0.959, "500 K": 1.0, "600 K": 1.03}}, "dielectric_response": {"method": "Perturbation theory in r²SCAN+rVV10 by our DFT code, on a shifted 2×2×2 mesh, with the ions' part from the harmonic modes at Γ. One soft mode can dominate that part in a cell.", "known_error": "These weren't themselves checked against measurements. In 356 oxide cells both constants were a median 2% above those of a method in VASP, whose static constant erred by about 25% against measured oxides. That one was 1.6 to 1.8 times too high for five of nine films with much La or Zr, and only 0.4 to 0.6 of the four highest measured constants, those of Nb₂O₅, SrTa₂O₆, LaLuO₃ and a bismuth borate.", "electronic_dielectric_constant": 5.04, "static_dielectric_constant": 23.0, "mean_born_charges_e": {"Hf": 4.8, "N": -3.23, "O": -2.6, "Y": 3.86, "Zr": 5.06}}, "run_times": ["r²SCAN+rVV10 relaxation, perturbation theory with a field and Allen–Feldman sums in our DFT code (98 atoms): 713 s on 16 vCPUs (AMD EPYC)."]}